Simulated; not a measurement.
{"material": "amorphous SiO₂/largely crystalline HfO₂ with an oxide layer of 75% V and 25% La", "family": "dipole layers between amorphous silica and largely crystalline hafnia", "design": {"dopant": "La", "codopant": "V", "share": 75}, "added_cations_1e14_per_cm2": {"La": 1.81, "V": 5.44}, "method": "Learned potentials made this structure. NEP89 quenched the two films, and PET-MAD relaxed them, and then, with every mass set to 25 u, melted the middle of the stack at 5000 K, held it at 3200 K for 4.5 ps, cooled it to 1400 K in 9 ps and then to 100 K, and relaxed it. r²SCAN at 500 eV (PAW, Γ point, dipole correction) then relaxed it for up to 12 steps, towards 0.12 eV/Å. Atoms tagged 0 stayed where the potentials put them, and those tagged 2 moved as one body. The undoped stacks' and crystalline oxides' values were calculated beforehand in the DFT code, with the same PAW files. A threshold shift is the vacuum step of a blank, which is the same stack with a layer of HfO₂, less this stack's.", "check_against_measurements": "This method missed its check: for six elements, differences between mean shifts were 0.32 V off, where 0.25 was allowed and predicting no change gives 0.44. That supports a large change's direction, and not its size. The other quantities are unchecked. No measured shift was compared for V.", "limits": "There is no silicon channel, gate metal or fixed charge, and the layer was put at the interface by hand. The potentials have no explicit long-range electrostatics. PET-MAD's energies favour large dipoles more than r²SCAN's do, so it probably exaggerates differences between layers. The slab's free faces can set its gap. The melt's height is fixed by an assumed volume for each oxide, which the added thickness mostly repeats.", "note": "This is one small glass. Its step scatters from glass to glass by 0.6 to 1.2 V, depending on the layer, so only the mean of many is a prediction. A state's shares are as the DFT code divides it among the atoms, and another division would give other shares.", "zero_of_the_shifts": "The blank only adds HfO₂ to HfO₂, which should shift nothing, yet its vacuum step lies 0.26 ± 0.05 V from that of the stack with no layer, for an unknown cause. So the zero of these shifts is unsure by about that much, and those from the blank were mostly more negative than the measured ones.", "threshold_shift_of_all_cells_V": {"mean": -0.343, "standard_error": 0.073, "cells": 127, "mean_from_the_stack_with_no_layer": -0.077}, "r2SCAN": {"vacuum_step_hafnia_less_silica_eV": -1.637, "slab_gap_eV": 1.835, "highest_filled_state_shares": {"Si": 0.04, "O": 0.95, "Hf": 0.0, "V": 0.01, "La": 0.0}, "lowest_empty_state_shares": {"Si": 0.01, "O": 0.25, "Hf": 0.01, "V": 0.74, "La": 0.01}, "threshold_shift_V": 0.241, "largest_force_left_eV_per_angstrom": 0.251, "dopants": {"La": {"effective_coordination_number": 6.78, "oxygen_bond_angstrom": 2.488, "share_of_its_oxygens_on_Si": 0.13, "share_of_its_oxygens_on_Hf": 0.47}, "V": {"effective_coordination_number": 4.04, "oxygen_bond_angstrom": 1.744, "share_of_its_oxygens_on_Si": 0.32, "share_of_its_oxygens_on_Hf": 0.32}}, "Si_O_Si_bridges": 44, "oxygens_on_one_Si": 8, "O_O_bonds": 0}, "structure_from_the_learned_potentials": {"cell_angstrom": [10.5, 10.5, 30.0], "elements": "Si O O Si O O O O O O O O O O Si O O O O Si O Si O Si O O O Si O O Si O Si Si O O O O O Si O O Si Si Si Si Si O O O O O O Si Si O O O Si Si Si Si O O O O O O Si Si O O O O Hf O O Hf Hf O O Hf O O O O O Hf Hf O O Hf Hf O O Hf O O O O O Hf O O O Hf Hf Hf O O Hf O O O Hf O O O O O O O O Hf O Hf Hf Hf Hf O O O O O O O O Hf Hf Hf Hf O O O O O V O La O O V V O V O O V O O O O La O O V O O O O", "tags": "10011111001101001000000010101101100110010001010000011001001111001111100122122122222111111222112121112121222112121222112211221121211122121222111111111111111111111111111111", "positions_angstrom": [[5.68, 5.022, 9.955], [6.033, 1.217, 6.412], [3.886, 8.082, 8.728], [3.208, 3.46, 10.942], [1.897, 1.702, 14.11], [0.599, 6.318, 12.012], [10.079, 0.611, 9.87], [7.069, 4.309, 10.34], [4.447, 2.524, 8.138], [1.002, 2.716, 5.375], [3.403, 2.876, 12.455], [8.344, 2.052, 11.469], [8.086, 0.843, 8.097], [1.704, 7.466, 9.945], [3.244, 1.565, 8.668], [6.092, 9.52, 7.944], [2.28, 4.782, 10.796], [9.304, 9.105, 8.146], [6.905, 5.936, 6.14], [1.547, 9.244, 5.979], [5.449, 5.414, 8.391], [9.769, 4.477, 8.607], [0.288, 3.91, 7.507], [2.596, 6.413, 6.102], [0.432, 1.981, 11.947], [10.462, 9.365, 5.7], [7.975, 9.819, 10.416], [6.982, 0.121, 7.114], [0.02, 9.882, 17.285], [4.638, 3.917, 10.427], [2.14, 1.703, 5.99], [9.108, 4.517, 11.915], [6.094, 7.036, 12.235], [4.805, 9.402, 8.915], [7.857, 9.764, 6.046], [9.185, 3.292, 9.474], [6.451, 5.966, 13.419], [8.753, 5.523, 7.917], [1.642, 5.239, 5.504], [3.398, 1.557, 13.389], [5.622, 3.816, 6.239], [9.032, 7.354, 6.083], [8.516, 5.862, 6.353], [9.686, 1.082, 11.376], [4.952, 2.414, 6.588], [0.603, 2.514, 13.459], [9.152, 8.893, 6.511], [4.192, 6.049, 6.082], [2.104, 0.169, 5.438], [2.278, 7.878, 5.397], [9.487, 4.816, 5.492], [2.761, 2.144, 10.091], [7.549, 6.537, 15.959], [5.515, 5.344, 6.755], [2.284, 7.912, 8.479], [5.067, 9.611, 10.489], [2.138, 6.531, 7.657], [2.01, 1.713, 7.626], [8.834, 10.305, 9.163], [1.228, 6.018, 10.547], [10.203, 5.272, 12.843], [8.374, 3.544, 10.853], [3.814, 0.082, 8.506], [1.738, 9.137, 7.582], [0.083, 5.449, 9.603], [0.686, 4.129, 13.485], [5.523, 6.332, 10.894], [3.775, 0.183, 12.593], [5.003, 9.715, 12.091], [0.465, 4.179, 5.917], [3.65, 2.209, 5.64], [4.987, 8.182, 12.677], [7.253, 10.111, 24.559], [2.005, 3.1, 24.576], [7.51, 8.365, 20.482], [2.006, 10.105, 24.564], [4.449, 6.597, 24.625], [2.401, 8.34, 20.516], [5.878, 3.1, 23.085], [9.693, 3.104, 24.622], [7.253, 3.107, 24.552], [0.633, 10.105, 23.092], [9.694, 6.607, 24.616], [0.859, 6.633, 20.997], [6.892, 2.232, 15.948], [8.653, 10.046, 20.762], [3.486, 3.172, 20.605], [4.967, 3.102, 19.211], [7.61, 4.799, 20.499], [2.005, 6.607, 24.575], [4.449, 3.095, 24.62], [0.635, 3.106, 23.101], [2.208, 4.787, 20.385], [8.683, 3.069, 20.674], [10.018, 4.855, 22.807], [4.92, 10.107, 19.16], [2.042, 8.353, 22.612], [0.932, 10.05, 20.956], [3.768, 4.98, 18.572], [6.164, 1.418, 19.061], [7.29, 8.354, 22.607], [10.092, 6.683, 19.409], [10.016, 8.356, 22.801], [3.423, 6.495, 20.649], [2.045, 4.857, 22.619], [8.548, 8.355, 24.189], [3.297, 1.348, 24.198], [7.558, 1.337, 20.506], [2.415, 6.754, 16.879], [7.291, 4.863, 22.603], [2.342, 1.348, 20.497], [4.448, 10.097, 24.623], [8.606, 6.617, 20.79], [9.694, 10.105, 24.615], [8.544, 1.355, 24.186], [7.288, 1.356, 22.601], [1.075, 8.363, 18.939], [6.103, 6.672, 20.945], [10.017, 1.358, 22.802], [4.762, 1.348, 22.801], [3.46, 10.109, 20.708], [3.611, 1.263, 18.868], [4.767, 4.851, 22.81], [3.297, 8.347, 24.198], [6.172, 3.12, 20.948], [4.963, 6.652, 19.304], [8.545, 4.855, 24.19], [10.152, 10.099, 19.325], [5.879, 10.101, 23.09], [0.868, 3.165, 20.911], [8.976, 1.267, 18.992], [8.97, 8.323, 18.868], [2.041, 1.36, 22.613], [4.765, 8.349, 22.807], [7.481, 7.796, 11.846], [7.255, 6.606, 24.569], [9.852, 2.786, 16.984], [0.636, 6.606, 23.098], [5.884, 6.601, 23.095], [3.3, 4.848, 24.203], [10.131, 2.979, 19.141], [2.316, 9.54, 16.242], [0.1, 7.654, 16.149], [8.071, 4.056, 14.973], [6.415, 10.377, 12.584], [8.097, 8.988, 14.004], [8.798, 2.216, 15.768], [9.474, 10.358, 12.417], [8.531, 8.738, 16.295], [3.795, 8.35, 18.953], [9.824, 2.09, 14.348], [1.253, 8.548, 16.997], [2.354, 5.152, 17.404], [6.19, 4.858, 19.04], [7.798, 5.639, 14.587], [9.361, 6.141, 13.929], [6.262, 8.311, 18.864], [7.913, 9.442, 12.388], [4.38, 1.591, 14.679], [2.287, 4.11, 16.109], [6.12, 10.054, 20.87], [8.655, 0.623, 16.063], [2.079, 1.772, 16.913], [0.971, 1.189, 19.012], [9.208, 4.871, 19.021], [5.37, 1.589, 16.157], [1.658, 3.484, 18.485], [4.574, 2.744, 17.115], [1.216, 5.714, 18.768], [5.295, 0.098, 16.959]]}, "structure_after_r2SCAN": {"cell_angstrom": [10.5, 10.5, 30.0], "elements": "Si O O Si O O O O O O O O O O Si O O O O Si O Si O Si O O O Si O O Si O Si Si O O O O O Si O O Si Si Si Si Si O O O O O O Si Si O O O Si Si Si Si O O O O O O Si Si O O O O Hf O O Hf Hf O O Hf O O O O O Hf Hf O O Hf Hf O O Hf O O O O O Hf O O O Hf Hf Hf O O Hf O O O Hf O O O O O O O O Hf O Hf Hf Hf Hf O O O O O O O O Hf Hf Hf Hf O O O O O V O La O O V V O V O O V O O O O La O O V O O O O", "tags": "10011111001101001000000010101101100110010001010000011001001111001111100122122122222111111222112121112121222112121222112211221121211122121222111111111111111111111111111111", "positions_angstrom": [[5.622, 5.002, 9.95], [6.033, 1.217, 6.412], [3.886, 8.082, 8.728], [3.179, 3.46, 10.921], [1.952, 1.751, 14.177], [0.56, 6.322, 12.01], [10.051, 0.611, 9.938], [7.033, 4.362, 10.388], [4.447, 2.524, 8.138], [1.002, 2.716, 5.375], [3.372, 2.918, 12.441], [8.282, 2.06, 11.463], [8.086, 0.843, 8.097], [1.686, 7.473, 9.942], [3.244, 1.565, 8.668], [6.092, 9.52, 7.944], [2.282, 4.804, 10.785], [9.304, 9.105, 8.146], [6.905, 5.936, 6.14], [1.547, 9.244, 5.979], [5.449, 5.414, 8.391], [9.769, 4.477, 8.607], [0.288, 3.91, 7.507], [2.596, 6.413, 6.102], [0.322, 1.897, 12.129], [10.462, 9.365, 5.7], [7.928, 9.847, 10.376], [6.982, 0.121, 7.114], [-0.796, 10.015, 17.296], [4.618, 3.845, 10.379], [2.14, 1.703, 5.99], [9.101, 4.492, 11.889], [5.965, 7.068, 12.138], [4.805, 9.402, 8.915], [7.857, 9.764, 6.046], [9.127, 3.295, 9.446], [6.411, 6.028, 13.333], [8.753, 5.523, 7.917], [1.642, 5.239, 5.504], [3.428, 1.638, 13.421], [5.622, 3.816, 6.239], [9.032, 7.354, 6.083], [8.516, 5.862, 6.353], [9.605, 1.066, 11.44], [4.952, 2.414, 6.588], [0.58, 2.502, 13.602], [9.152, 8.893, 6.511], [4.192, 6.049, 6.082], [2.104, 0.169, 5.438], [2.278, 7.878, 5.397], [9.487, 4.816, 5.492], [2.718, 2.137, 10.084], [7.438, 6.42, 15.849], [5.515, 5.344, 6.755], [2.284, 7.912, 8.479], [5.018, 9.629, 10.496], [2.138, 6.531, 7.657], [2.01, 1.713, 7.626], [8.846, 10.318, 9.15], [1.215, 6.028, 10.549], [10.202, 5.222, 12.813], [8.332, 3.549, 10.831], [3.814, 0.082, 8.506], [1.738, 9.137, 7.582], [0.076, 5.431, 9.617], [0.708, 4.107, 13.418], [5.313, 6.286, 10.89], [3.742, 0.226, 12.646], [4.926, 9.742, 12.095], [0.465, 4.179, 5.917], [3.65, 2.209, 5.64], [4.888, 8.2, 12.667], [6.37, 10.221, 24.565], [1.123, 3.21, 24.582], [6.624, 8.477, 20.475], [1.123, 10.214, 24.57], [3.566, 6.707, 24.631], [1.512, 8.463, 20.519], [4.995, 3.21, 23.091], [8.81, 3.214, 24.628], [6.37, 3.217, 24.558], [-0.25, 10.215, 23.098], [8.812, 6.717, 24.622], [-0.028, 6.748, 21.005], [6.513, 2.468, 16.483], [7.78, 10.137, 20.764], [2.614, 3.296, 20.608], [4.095, 3.22, 19.201], [6.722, 4.906, 20.506], [1.122, 6.717, 24.581], [3.566, 3.205, 24.626], [-0.248, 3.216, 23.107], [1.326, 4.905, 20.4], [7.804, 3.176, 20.711], [9.135, 4.965, 22.813], [4.057, 10.223, 19.14], [1.159, 8.462, 22.619], [0.058, 10.136, 20.959], [2.895, 5.09, 18.576], [5.293, 1.546, 19.101], [6.407, 8.464, 22.614], [9.186, 6.795, 19.431], [9.133, 8.466, 22.807], [2.534, 6.608, 20.652], [1.162, 4.967, 22.626], [7.665, 8.465, 24.196], [2.414, 1.457, 24.204], [6.689, 1.44, 20.524], [1.549, 6.923, 16.988], [6.408, 4.972, 22.609], [1.497, 1.472, 20.497], [3.566, 10.207, 24.629], [7.718, 6.734, 20.809], [8.812, 10.215, 24.621], [7.662, 1.465, 24.192], [6.406, 1.466, 22.607], [0.179, 8.452, 18.938], [5.213, 6.783, 20.954], [9.134, 1.468, 22.808], [3.879, 1.458, 22.807], [2.589, 10.24, 20.699], [2.761, 1.401, 18.848], [3.884, 4.961, 22.816], [2.414, 8.457, 24.204], [5.292, 3.252, 20.95], [4.074, 6.772, 19.32], [7.662, 4.965, 24.196], [9.286, 10.202, 19.326], [4.996, 10.211, 23.096], [-0.007, 3.287, 20.925], [8.106, 1.375, 19.024], [8.082, 8.432, 18.841], [1.158, 1.47, 22.619], [3.882, 8.459, 22.813], [7.308, 7.792, 11.597], [6.372, 6.716, 24.575], [9.144, 2.757, 17.084], [-0.247, 6.716, 23.104], [5.001, 6.711, 23.101], [2.418, 4.958, 24.209], [9.257, 3.083, 19.2], [1.668, 9.825, 16.514], [-0.398, 8.091, 15.799], [7.725, 3.859, 14.71], [6.364, 10.368, 12.561], [7.938, 8.733, 13.838], [8.296, 2.372, 15.667], [9.333, 10.323, 12.446], [7.967, 8.967, 16.111], [2.895, 8.478, 18.971], [10.008, 2.207, 14.771], [0.596, 8.683, 17.003], [1.473, 5.257, 17.459], [5.313, 4.989, 19.041], [7.686, 5.576, 14.477], [9.318, 5.968, 13.971], [5.354, 8.408, 18.882], [7.81, 9.392, 12.278], [4.536, 1.779, 14.594], [1.444, 4.27, 16.136], [5.241, 10.165, 20.864], [7.955, 0.78, 15.454], [1.162, 1.876, 16.877], [0.105, 1.317, 19.057], [8.321, 4.967, 19.049], [4.969, 1.788, 16.325], [0.831, 3.623, 18.505], [3.864, 2.85, 17.069], [0.302, 5.814, 18.784], [4.718, 0.239, 16.997]]}, "run_times": ["melt and quench of 2 cells with the learned potential PET-MAD, 64 runs (170 atoms): 3,049 to 9,246 s each on 4 vCPUs (AMD EPYC).", "r²SCAN relaxation, 128 runs (170 atoms): 120 to 1,245 s each on 16 vCPUs (AMD EPYC, Intel Xeon).", "HSE06 single point, 4 runs (170 atoms): 857 to 1,393 s each on 16 vCPUs (AMD EPYC, Intel Xeon)."]}